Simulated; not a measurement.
{"formula": "Fe2TiSn", "space_group": "Fm-3m", "property": "surface energy and work function", "of": {"face": "(1 0 0)", "terminations": ["2 Fe, with TiSn at 1.52 Å beneath it as cut", "TiSn, with 2 Fe at 1.52 Å beneath it as cut"]}, "method": {"name": "r²SCAN on a slab", "program": "dft", "known_error": "In our r²SCAN tests on four faces of Fe and Ni, work functions were 0.25 to 1.0 eV too low, and Fe's mean surface energy matched measurement; other magnets' are untested."}, "notes": ["Those differ slightly, which adds to the error of any difference between the runs, and can by itself fail a check.", "The slab was started in the crystal's magnetic order, and no other was tried at the face.", "The surface stress is rough: in our test on one face of a metal, it went from 0.8 to 1.9 N/m with the mesh and the thickness.", "The moments are sizes, for each element's outermost atoms, however deep those lie. Each is within a sphere whose radius is about 0.4 of its atom's shortest bond, so a change in that bond at the face changes the value by that alone.", "The cut breaks 21.0 Fe–Sn (2.66 Å), 21.0 Fe–Ti (2.66 Å), 10.5 Fe–Fe (3.03 Å) and 10.5 Ti–Sn (3.03 Å) bonds per nm², for the two new faces together.", "The slab's two sides differ, so its energy and stress are their means, and any pair of numbers is in the order of the terminations.", "The slab is bare and stoichiometric. A learned potential (PET-OMat) chose its cut and starting positions, from which r²SCAN relaxed it, with its middle held. A reconstruction may have been missed, and no other thickness was tried.", "The values leave out spin–orbit coupling.", "The remaining notes are on the crystal's structure and ground state.", "r²SCAN puts the magnetic metals Cr, Fe and Co too low in energy beside many of their compounds, so one that has been made can seem unstable, most of all where that element is among its competing phases.", "r²SCAN can give a metal moments that are too large, or that the real one lacks, and can choose the wrong order."], "caution": "The crystal's structure or ground state is in some doubt; see the notes after the results.", "values": {"mean_surface_energy_J_per_m2": 1.84, "work_function_eV": [3.98, 3.96], "mean_tensile_surface_stress_averaged_over_directions_N_per_m": 3.0, "outer_atoms_move_out_from_slab_middle_A": [{"Fe": 0.11}, {"Ti": -0.05, "Sn": 0.14}], "moment_within_spheres_of_topmost_atoms_μB": [{"Fe": 3.15}, {"Fe": 2.44}], "their_moment_within_spheres_in_the_crystal_μB": [{"Fe": 2.19}, {"Fe": 2.19}]}, "structure": {"cell": {"a": 6.133}, "sites": [["Fe", "8c", 0.25, 0.25, 0.25], ["Ti", "4a", 0, 0, 0], ["Sn", "4b", 0.5, 0.5, 0.5]], "relaxed_in": "r²SCAN", "starting_structure": "a measured one from the Crystallography Open Database", "slab": {"atoms": 16, "thickness_A": 12.1, "surface_cell": {"a": 4.36, "b": 4.36, "gamma": 90.0}}}, "ground_state": {"method": "r²SCAN", "program": "dft", "energy_above_hull_meV_per_atom": 69, "magnetic_order": "antiferromagnetic"}, "notes_on_the_results": {"notes": ["Another cut of this face gives 1.81 J/m².", "The remaining notes are on the crystal's structure and ground state.", "In its magnetic order, a distortion strains the crystal by up to 1.1%, which is averaged out in the structure that is given."]}, "run_times": {"this_property": ["The learned potential PET-OMat, first guess at the structure, which DFT may not use (8 atoms): 10 s on 4 vCPUs (AMD EPYC).", "The learned potential PET-OMat, screening and relaxations of candidate slabs, 4 runs (at most 96 atoms): from 39 s (1 face) to 1.9 min (8 faces) on 16 vCPUs, summing to 4.4 min.", "r²SCAN relaxation in a fixed cell (24 atoms, 54 k-points, spin-polarised, cell with vacuum, 5 steps): 49 s on 16 vCPUs (AMD EPYC).", "r²SCAN relaxation in a fixed cell (48 atoms, 27 k-points, spin-polarised, cell with vacuum, 5 steps): 8 s on one H100 GPU.", "r²SCAN single point, 2 runs (spin-polarised): 62 s (16 atoms, 988 k-points) and 70 s (24 atoms, 117 k-points, cell with vacuum) on 16 vCPUs (AMD EPYC).", "r²SCAN single point (8 atoms, 1,755 k-points, spin-polarised): 50 s on 4 vCPUs (AMD EPYC).", "r²SCAN single point (48 atoms, 52 k-points, spin-polarised, cell with vacuum): 8 s on one H100 GPU.", "r²SCAN relaxation in a fixed cell, 2 runs (45 k-points, spin-polarised, cell with vacuum, 6 steps): 3.4 min (32 atoms) and 3.7 min (24 atoms) on 16 vCPUs (Intel Xeon).", "r²SCAN single point, 5 runs (spin-polarised): from 34 s (8 atoms, 1,859 k-points) to 4.9 min (24 atoms, 104 k-points, cell with vacuum) on 16 vCPUs (Intel Xeon), summing to 13 min.", "r²SCAN relaxation in a fixed cell (16 atoms, 81 k-points, spin-polarised, cell with vacuum, 6 steps): 3.6 min on 16 vCPUs (Intel Xeon).", "r²SCAN single point (16 atoms, 169 k-points, spin-polarised, cell with vacuum): 11 min on 16 vCPUs (Intel Xeon).", "Together these used 11 vCPU-hours and 16 s of an H100.", "These runs were for 5 cuts of its faces together."]}}